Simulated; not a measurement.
{"formula": "CoCl2", "space_group": "R-3m", "property": "relaxed structure and ground state", "method": {"name": "optB86b-vdW", "program": "VASP 6.6.1", "in_general": "The crystal is relaxed with density functional theory in VASP, a plane-wave PAW code, using optB86b-vdW, a nonlocal van der Waals functional, with spin. DFT starts from a learned potential's guess (PET-MAD or PET-OMat) where that lies near the starting structure, and from the starting structure too where the guess goes far. A few collinear magnetic orders are tried wherever a moment survives, and the relaxation keeps the starting symmetry unless such an order lowers it. All this is at 0 K, for perfectly ordered crystals, without zero-point energy, spin–orbit coupling or a Hubbard U. VASP gives the energies, forces and stresses, and our own optimiser moves the atoms and the cell, with the stress corrected for the finite cutoff.", "caveats": ["This functional's exchange is a GGA's, which makes a magnetic insulator's gap far too narrow, or closes it. In our test rev-vdW-DF2 gave NiCl₂ 1.0 eV, where HSE06 gave 4.2."]}, "notes": ["This functional's exchange is a GGA's, which makes a magnetic insulator's gap far too narrow, or closes it. In our test rev-vdW-DF2 gave NiCl₂ 1.0 eV, where HSE06 gave 4.2."], "structure": {"cell": {"a": 3.485, "c": 17.147}, "sites": [["Co", "3a", 0, 0, 0], ["Cl", "6c", 0, 0, 0.2551]], "relaxed_in": "optB86b-vdW", "starting_structure": "a measured one from the Crystallography Open Database", "before_relaxation": {"space_group": "R-3m", "cell": {"a": 3.543, "c": 17.431}, "sites": [["Co", "3a", 0, 0, 0], ["Cl", "6c", 0, 0, 0.25]]}}, "values": {"volume_Å3_per_atom": 20.04, "density_g_per_cm3": 3.59, "formation_energy_eV_per_atom": -0.736, "band_gap_eV": 0.18, "least_direct_gap_eV": 0.2, "magnetic_order": "antiferromagnetic", "net_spin_moment_μB_per_formula_unit": 0.0, "largest_atomic_spin_moment_μB": 2.48}, "measured": ["Measured at an unlisted temperature: a = 3.543 Å and c = 17.431 Å (Zeitschrift für Kristallographie 88, 136, 1934; COD 1011293). Cells that old were often given in kX units, and so may be 0.2% too short. The relaxed volume is 4.8% smaller. In the measured cell, the relaxed fractional coordinates put every atom within 0.09 Å of its measured place."], "notes_on_the_results": {"notes": ["Relaxed CoCl₂: space group R-3m, 3 atoms in the primitive cell, 20.04 Å³ per atom, 3.59 g/cm³", "Neighbours: Co has 6 Cl at 2.42 Å [CoCl₆ octahedron]. Cl has 3 Co at 2.42 Å. The shortest Co–Co distance is 3.48 Å.", "The strongest bonds, judged by their lengths, form layers, and the shortest contact between those is Cl–Cl at 3.64 Å.", "DFT ends in this structure both from the starting structure and from a learned potential's guess.", "Formation energy: −0.736 eV per atom, from ferromagnetic hcp Co (space group P6_3/mmc) and Cl₂ molecules.", "Magnetism: antiferromagnetic, with no net moment. Spins are parallel out to 6.04 Å, and opposed in all of the Co–Co pairs at 6.06 Å and in none at 6.97 Å. The spins form alternating (001) layers, 5.7 Å apart. The moments within atomic spheres, whose radii are about 0.4 of each atom's shortest bond and so grow with it, are Co ±2.48, Cl ±0.18 μB.", "This is the lowest state found from nine collinear starts. On the structure relaxed from parallel spins, rougher runs with fewer k-points give the states these energies in meV per Co, by the share of Co–Co pairs that are opposed: this order (none at 3.49 Å, none at 6.04 Å and all at 6.08 Å), −5.3; none at 3.49 Å, none at 6.04 Å and half at 6.08 Å, −2.6; parallel, 0; 1/3 at 3.49 Å, 2/3 at 6.04 Å and 1/6 at 6.08 Å, +6.1. With each relaxed and with the full k-points, this state lies 5.5 meV per Co below parallel spins. The list leaves out further states, from +21 up.", "Band gap (optB86b-vdW): 0.18 eV, indirect. The least direct gap is 0.20 eV. That is in the zone of the magnetic cell, which is twice as large as the crystal's primitive cell and folds its bands."]}, "run_times": {"this_calculation": ["VASP, optB86b-vdW single point, 15 runs: from 17 s (3 atoms, 196 k-points, light settings) to 3.5 min (12 atoms, 64 k-points, spin-polarised, light settings) on 16 vCPUs, summing to 17 min.", "The learned potential PET-OMat, finite-difference Hessian to precondition DFT's relaxation, 6 runs: from 7 s to 8 s (both of those: 3 atoms) on 4 vCPUs (AMD EPYC), summing to 45 s.", "VASP, optB86b-vdW relaxation, 6 runs (spin-polarised): from 83 s (3 atoms, 196 k-points, 3 steps) to 11 min (3 atoms, 196 k-points, 13 steps) on 16 vCPUs, summing to 21 min.", "VASP, optB86b-vdW single point with band energies (6 atoms, 196 k-points, bands at 195 k-points, spin-polarised): 3.5 min on 16 vCPUs (AMD EPYC).", "Together these used 11 vCPU-hours."]}}